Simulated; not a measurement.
{"material": "amorphous In₈₈Si₆Sn₆ oxide", "nominal_atomic_percent": {"In": 34.38, "O": 60.94, "Si": 2.34, "Sn": 2.34}, "how_its_cells_were_made": "The learned potential PET-MAD-S 1.6 cooled 6 melts of about 99 atoms (starting temperature 2900 to 3600 K) at 74 to 190 K/ps, with its pressure corrected to DFT's, to 45% of their starting temperature, and then to 300 K in a few ps. VASP, in r²SCAN+rVV10 without spin, then relaxed each glass's atoms and volume at 0 K. Springs kept the hot anions from pairing. So fast a quench leaves more disorder than a real glass has, and the composition may really crystallise or unmix.", "cell": "Number 6 of 6. One cell's values scatter about the glass's.", "atoms_in_the_cell": {"In": 34, "O": 61, "Si": 3, "Sn": 2}, "structure": {"method": "A learned potential's quench, last relaxed in r²SCAN+rVV10 by our DFT code.", "cubic_cell_side_angstrom": 10.994, "positions_angstrom": {"In": [[1.87, 0.08, 0.62], [7.2, 9.83, 5.35], [0.98, 5.9, 1.0], [6.3, 7.79, 2.86], [6.96, 5.8, 5.29], [7.48, 10.77, 2.4], [4.2, 10.62, 2.93], [8.58, 0.67, 10.32], [6.59, 8.86, 10.73], [5.24, 10.54, 8.4], [3.08, 2.97, 1.02], [5.13, 1.35, 5.6], [3.5, 8.07, 0.75], [3.61, 4.95, 6.31], [10.45, 4.94, 4.58], [9.01, 6.1, 1.84], [0.74, 7.05, 6.94], [10.64, 2.6, 2.26], [6.52, 6.29, 8.36], [6.61, 3.39, 2.72], [1.84, 8.37, 3.65], [4.3, 7.95, 5.9], [5.65, 1.67, 0.05], [9.75, 8.25, 4.3], [3.8, 5.53, 3.07], [2.89, 5.63, 9.36], [9.86, 6.11, 9.21], [6.09, 5.48, 0.41], [10.57, 0.31, 5.17], [9.25, 8.99, 8.1], [8.82, 3.67, 10.66], [2.64, 8.75, 8.8], [0.7, 0.21, 8.4], [8.28, 3.1, 7.63]], "O": [[4.19, 3.23, 5.28], [0.02, 10.14, 0.41], [1.27, 1.97, 1.11], [7.89, 5.38, 9.67], [6.77, 2.5, 4.61], [2.59, 9.58, 1.88], [1.63, 3.97, 5.85], [9.64, 10.93, 8.74], [0.29, 9.67, 4.08], [3.64, 4.03, 8.15], [3.95, 0.98, 1.32], [0.52, 1.34, 6.69], [5.99, 10.96, 4.03], [7.25, 4.73, 7.0], [3.33, 0.83, 4.5], [5.15, 3.7, 1.19], [5.76, 9.49, 1.7], [3.95, 9.42, 7.29], [9.19, 9.58, 5.98], [5.28, 6.25, 6.69], [9.98, 4.25, 6.42], [1.77, 2.34, 8.65], [0.77, 5.32, 8.39], [2.77, 6.89, 7.53], [2.7, 3.78, 2.96], [8.83, 0.71, 3.86], [7.42, 2.4, 9.61], [3.24, 6.37, 4.86], [8.49, 9.83, 0.59], [10.83, 4.8, 2.54], [3.96, 2.36, 10.09], [10.19, 5.35, 0.11], [6.4, 0.09, 6.77], [2.28, 10.7, 9.6], [3.78, 8.9, 4.13], [0.74, 9.07, 7.74], [9.96, 3.14, 8.86], [8.75, 6.29, 4.05], [8.04, 9.03, 3.41], [2.43, 4.73, 0.16], [7.77, 4.48, 1.35], [9.8, 8.12, 10.07], [0.54, 1.91, 4.01], [6.96, 1.58, 1.62], [9.64, 7.06, 7.39], [6.47, 10.94, 10.06], [4.81, 6.75, 1.68], [0.39, 6.96, 4.87], [9.02, 3.29, 3.74], [5.0, 6.05, 9.77], [4.5, 8.95, 10.08], [7.17, 8.36, 8.69], [9.5, 1.99, 0.66], [2.05, 7.36, 10.38], [2.23, 6.88, 2.27], [4.22, 1.4, 7.68], [8.77, 1.75, 6.14], [5.96, 5.3, 3.56], [7.32, 7.19, 1.03], [10.23, 7.86, 1.71], [6.33, 7.89, 5.01]], "Si": [[3.4, 2.47, 8.59], [8.35, 2.09, 4.62], [9.96, 8.96, 0.48]], "Sn": [[2.37, 2.57, 4.53], [0.46, 3.41, 7.49]]}}, "density": {"method": "The volume that VASP's r²SCAN+rVV10 gave after the learned potential's quench.", "known_error": "It was 4% from the measured density (root mean square) in 45 oxide glasses and dense films.", "g_per_cm3": 6.5}, "thermal_conductivity": {"method": "Calculated by the harmonic theory of Allen and Feldman, in r²SCAN+rVV10 without spin, by our plane-wave PAW DFT code. That relaxed the cell's atoms again at its volume, to 0.003 eV/Å, and found its force constants by perturbation theory, at 500 eV and Γ. They were interpolated to 4×4×4 wavevectors, with the long-ranged forces of the Born charges. A mode's diffusivity sums its couplings to the others by the heat flux, and we gave that sum's delta function a Gaussian's standard deviation of 1 meV, which is four spacings of the lower half of the modes. The modes have Bose–Einstein statistics, and the structure is frozen at every temperature. Anharmonicity, the long free paths of sound waves, any electrons' heat and a film's interfaces are left out.", "known_error": "It usually reads low, and it failed its check on films. For about 55 bulk oxide glasses at room temperature, it gave a median 0.8 of the measured value, and 0.65 to 1.1 for eight in ten. About a quarter of those were measured as diffusivities, which we multiplied by our own heat capacities. For 19 oxide and nitride films the median was 0.8 too, but that range was 0.5 to 1.6, and it predicted the changes between one laboratory's films no better than assuming none. In–Zn and In–Ga–Zn oxides read 0.45 to 0.75, and no oxide of Hf or Zr could be checked. Other temperatures are nearly unchecked, and the cold values can be much lower still, as Si₃N₄'s was at 100 K.", "at_300_k_w_per_m_k": 0.751, "along_x_y_and_z_at_300_k_w_per_m_k": [0.73, 0.768, 0.756], "by_temperature_w_per_m_k": {"100 K": 0.435, "150 K": 0.564, "200 K": 0.652, "250 K": 0.711, "300 K": 0.751, "400 K": 0.8, "500 K": 0.826, "600 K": 0.841}}, "dielectric_response": {"method": "Perturbation theory in r²SCAN+rVV10 by our DFT code, on a shifted 2×2×2 mesh, with the ions' part from the harmonic modes at Γ. One soft mode can dominate that part in a cell.", "known_error": "These weren't themselves checked against measurements. In 356 oxide cells both constants were a median 2% above those of a method in VASP, whose static constant erred by about 25% against measured oxides. That one was 1.6 to 1.8 times too high for five of nine films with much La or Zr, and only 0.4 to 0.6 of the four highest measured constants, those of Nb₂O₅, SrTa₂O₆, LaLuO₃ and a bismuth borate.", "electronic_dielectric_constant": 4.27, "static_dielectric_constant": 15.2, "mean_born_charges_e": {"In": 3.26, "O": -2.11, "Si": 3.29, "Sn": 3.96}}, "notes_on_the_results": {"remarks": ["1 of the 6 melts showed Bragg peaks at first, and ended amorphous only when cooled again, faster."]}, "run_times": ["r²SCAN+rVV10 relaxation, perturbation theory with a field and Allen–Feldman sums in our DFT code (100 atoms): 629 s on 16 vCPUs (AMD EPYC)."]}